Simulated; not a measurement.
{"step": "Co(iPr-amd)2* → Co(iPr-amd)* + iPr-amd*", "covered_by": "iPr-amd*, 1 in the cell, or 0.6 a nm²", "abbreviations": {"iPr-amd": "N,N'-diisopropylacetamidinate, C8H17N2"}, "face": "CoSi(100)", "about": "Part of a network of reactions for the thermal atomic layer deposition of CoSi on itself. The slab was cut from the crystal at rev-vdW-DF2's lattice (a = 4.419 Å), and is 7.5 Å thick, with its lowest 50% of atoms held and Co and Si outermost. In rev-vdW-DF2 it had the lowest surface energy, by only 1 to 3%, of 29 endings of 6 low-index faces that aren't polar, each in its smallest cell, at chemical potentials midway between those of the film's equilibria with its two neighbouring solids. In rev-vdW-DF2's tests of this slab with Cl, CO and an adatom, a finer k-mesh than the energies' moved an energy of adsorption by up to 0.008 eV (0.5%), a wider cell (where the site was the same) by 0.005 eV (0.3%), and more held layers by 0.01 eV (0.7%), where the percentages are of those energies' mean size. The clean slab has no moment in rev-vdW-DF2, but r²SCAN+rVV10 has a magnetic state that is 20 meV an atom lower, which isn't used.", "method": "Plane-wave PAW DFT in our DFT code. rev-vdW-DF2 made the structures and vibrations, from starts that learned potentials proposed, and r²SCAN+rVV10, optB88-vdW and RPBE are single points on those structures. optB88-vdW is close kin to rev-vdW-DF2, so their agreement shows little. RPBE has no dispersion, so it binds large fragments too weakly, to the slab and to each other. A star marks what is adsorbed. Energies are electronic, with no zero-point energy unless they say so. PET-MAD ran with D3 dispersion. The slab is Co64Si64, with its lowest 64 atoms held, in a cell of 1.56 nm² by 25 Å, with a dipole correction. Its k-mesh is 2×2 shifted for structures and 2×2 shifted for energies, which are extrapolated from a Gaussian smearing of 0.2 eV. Each energy had a search for lower electronic states. rev-vdW-DF2's also tested for a magnet, and the other methods have spin only where it found one. In a bond or a structure the slab's atoms are marked (s) and the layer's (l), and z is from the slab's highest atom under the layer alone. Atoms count as bonded within 1.22 times the sum of their covalent radii plus 0.1 Å, and hollows of different stacking aren't told apart. Wavenumbers are with the slab held still, so by the reduced mass the stretch of a bond to one of its atoms is too low, by up to about half where that atom is much the lighter. The layer is held still too, so the stretch of a heavy atom's bond to one of its light atoms can be several times too low. The layer's copies are spectators, and whatever the equation names is added to them. Every structure has that same count, which stay whole on the slab but are arranged anew, and its energy is taken against the layer alone, as its own search arranged it, which needn't be the lowest way. What is added can squeeze the spectators into the rest of a small cell, which can cost more than on a wide face at this coverage. Only a metal atom that is added, bare or in a complex, may bond to spectators, and not if one of its ligands is their like. Any other bond to one counts as another species, and so as another step. Whether such a layer would form, or last at a process's temperature, isn't tested here. Each reactant and product is at its lowest found, in a cell of its own with the whole layer. But Co(iPr-amd)2* was sought by landing the free molecule, so a lower form may lie behind a barrier. A path may pass through such a form, and the values still count from the given one.", "the_layer_alone_in_rev-vdW-DF2": {"copies_by_their_bonds": {"N to 1 Co; N to 1 Si": 1}}, "search": "The learned potential PET-MAD began 32 scans, tried tops in 112 further arrangements of the spectators, and refined the lowest. DFT tried 4 of its lowest paths, and a lower one may exist. Moves between sites, of the spectators too, are taken to be faster than the step.", "known_errors": ["Against 15 barriers of small molecules on Ru, Rh, Ir and NiAl, derived from measurements (three are those of functionals that match molecular beams, one of them RPBE), the mean absolute error was 0.41 eV (46% of the mean size) in rev-vdW-DF2, 0.50 (55%) in r²SCAN+rVV10, 0.35 (39%) in optB88-vdW and 0.16 (18%) in RPBE. On average rev-vdW-DF2 put the 7 from the gas 0.56 eV (77%) too low, the 5 splittings on the surface 0.29 eV (31%) too low and the 3 recombinations 0.28 eV (22%) too high. In rev-vdW-DF2, 29 differences between them of over 0.2 eV (0.87 on average) were 58% off, and 86% had the right sign. So rev-vdW-DF2 missed our pass mark (0.2 eV and 25%, with differences under 50% off and 85% right in sign). RPBE met it. Trends between faces are barely tested. No measured case had a halogen, a precursor or a large ligand, or was on Mo or a silicide.", "In all 26 whole reactions that were checked against tabulated enthalpies (of metal halides, carbonyls and RuO₄), all four methods put the way from the gaseous precursor to the film too far uphill, by a mean 1.6 to 1.9 eV a molecule (47% to 57% of the mean size). Their spread doesn't show this error, and how it's shared among the steps is unknown.", "That check is of clean faces. Among spectators only two values were checked, water's binding among O on Ru and CO's barrier to burning among O on Rh (with 0.44 of a layer, against the measured 0.5), and the mean absolute error was 0.18 eV (20% of the mean size) in rev-vdW-DF2, 0.33 (37%) in r²SCAN+rVV10, 0.18 (21%) in optB88-vdW and 0.27 (30%) in RPBE. These are too few for a pass.", "A lower arrangement may exist. A fragment that is no step's reactant has seldom had such a start.", "Of 161 random states and tops on covered faces, a search twice as long from another seed found one lower by over 0.1 eV for 29 (18%), by 1.12 eV at most, and only a higher one for 25. It found one for 1 of the 2 that had none.", "In 14 random cases with no spin in the narrower cells, VASP's r²SCAN+rVV10 gave the saddles' heights over their two ends within 0.008 eV of this program's on average (1.0% of their mean size), and 0.04 eV at worst."], "outcome": "On the lowest proposed path DFT couldn't converge this step's saddle, so the barrier is only an estimate, which may be too high or too low. The top is no stationary point: DFT relaxed it with its reacting coordinates held where PET-MAD's path was highest, and with springs on any other bond within the adsorbate that was about to part. Its distances from the slab were held too, as a first relaxation slid away from that point or was otherwise unsound. ", "top_above_the_reactants_eV": {"clean": {"rev-vdW-DF2": 0.0, "r²SCAN+rVV10": 0.0, "optB88-vdW": 0.0, "RPBE": 0.0}}, "top_above_the_free_molecule_eV": {"clean": {"rev-vdW-DF2": -4.35, "optB88-vdW": -4.43, "RPBE": -0.25}}, "entrance": "PET-MAD pressed the molecule through the layer onto the slab and lifted it off in several ways, and DFT relaxed only the highest point of the lowest one or two, with the height of its centre held and springs that keep its bonds from stretching far, which can raise it. A point whose layer then moved by over 0.8 Å is passed over, so the easiest way in may be lower. It lay 5.7 Å from the slab, and at -0.50 eV against the free molecule in rev-vdW-DF2. So no clear barrier over the gas was seen, but the potential may hide one further in. The layer moved by up to 0.3 Å in that relaxation, so a point further in may lie higher.", "in_rev-vdW-DF2": {"apart": {"Co(iPr-amd)2*": "Co to 3 Co and 2 Si; N to 1 Co (×2)"}, "at_the_top": {"bonds_to_the_slab_Å": {"Co1–Si(s)": [2.21, 2.27], "Co1–Co(s)": [2.51, 2.74], "N7–Co(s)": [1.95], "H22–Co(s)": [1.71], "N34–Co(s)": [1.96], "N45–Si(s)": [1.99]}, "own_bonds_Å": {"C2–C6": 1.5, "Co1–N7": 2.12, "C6–N7": 1.39, "N7–C8": 1.48, "C8–C10": 1.53, "C8–C14": 1.52, "Co1–N18": 2.16, "C6–N18": 1.3, "N18–C19": 1.46, "C19–C21": 1.52, "C21–H22": 1.14, "C19–C25": 1.53, "C29–C33": 1.52, "C33–N34": 1.32, "N34–C35": 1.49, "C35–C37": 1.54, "C35–C41": 1.53, "C33–N45": 1.36, "N45–C46": 1.48, "C46–C48": 1.53, "C46–C52": 1.54}, "bader_charge_e": -0.99, "bader_charges_e": {"Co1": 0.22, "C2": -0.0, "C6": 0.96, "N7": -1.06, "C8": 0.35, "C10": 0.01, "C14": 0.01, "N18": -1.15, "C19": 0.37, "C21": -0.03, "C25": 0.03, "C29": 0.02, "C33": 0.97, "N34": -1.08, "C35": 0.33, "C37": 0.02, "C41": -0.01, "N45": -1.25, "C46": 0.34, "C48": -0.01, "C52": 0.02}, "work_function_eV": {"the_layer_alone": 3.95, "with_it": 2.99}, "moment_of_the_cell_μB": 1.78, "to_the_nearest_spectators_Å": ["H3–H(l) 1.95"]}}, "notes": ["Each method takes the free molecule at its own lowest spin, with 1 unpaired electron in rev-vdW-DF2, but 3 in r²SCAN+rVV10 and 3 in RPBE. On the surface they all began from rev-vdW-DF2's spin, so one that favours another may bind it too weakly, by up to several tenths of an eV.", "The clean face's top is no saddle.", "The two faces' tops are bound in unlike ways, so their difference includes a change of path.", "In RPBE the reactant lies above the free molecule at this structure, so barriers and rates from that state mean little there."], "doubts": ["Some of these results are doubtful; see the notes after them."], "notes_on_the_results": {"doubts": ["Co(iPr-amd)2* has a moment, but r²SCAN+rVV10 would make the whole slab a magnet. So that method ran without spin, and its energy includes rev-vdW-DF2's change with spin, of -0.10 eV.", "In rev-vdW-DF2 1 of 7 starts of Co(iPr-amd)2* didn't stay as they were. The lowest of those became Co(iPr-amd)* + iPr-amd*, 0.40 eV above the given state, which may be short-lived.", "Co(iPr-amd)2* on the clean face has a moment, but r²SCAN+rVV10 would make the whole slab a magnet. So that method ran without spin, and its energy includes rev-vdW-DF2's change with spin, of -0.08 eV.", "The top has a moment, but r²SCAN+rVV10 would make the whole slab a magnet. So that method ran without spin, and its energy includes rev-vdW-DF2's change with spin, of -0.13 eV.", "The clean face's top has a moment, but r²SCAN+rVV10 would make the whole slab a magnet. So that method ran without spin, and its energy includes rev-vdW-DF2's change with spin, of -0.08 eV."]}, "run_times": ["a search for a fragment's layers with the learned potential PET-MAD (236 atoms): 4,004 s on 16 vCPUs (AMD EPYC).", "anneals by molecular dynamics, and relaxations with a learned potential, and not DFT (155 atoms): 88 s on one shared H100.", "relaxations with a learned potential, and not DFT (155 atoms): 2 s on one shared H100.", "rev-vdW-DF2 relaxation of a slab in our DFT code, 6 runs (155 atoms): 577 to 830 s each on 16 vCPUs (AMD EPYC, AMD EPYC 9755).", "rev-vdW-DF2 single point on a slab in our DFT code, with a search for lower electronic states, 4 runs (155 to 210 atoms): 55 to 3,493 s each on 16 vCPUs (AMD EPYC, AMD EPYC 9755).", "a search for a fragment's poses with the learned potential PET-MAD (183 atoms): 3,096 s on 16 vCPUs (AMD EPYC).", "a search for a step's saddles with the learned potential PET-MAD, 2 runs (183 to 210 atoms): 8,229 to 9,443 s each on 16 vCPUs (Intel Xeon).", "a search for a fragment's poses among spectators with the learned potential PET-MAD (210 atoms): 3,225 s on 16 vCPUs (AMD EPYC).", "rev-vdW-DF2 search for a saddle and its ends in our DFT code, with the learned potential PET-MAD choosing the steps, 2 runs (210 atoms): 28,178 to 39,543 s each on 16 vCPUs (Intel Xeon, Intel Xeon 6975P-C).", "r²SCAN+rVV10 single point on a slab in our DFT code, with a search for lower electronic states, 2 runs (155 to 210 atoms): 227 to 556 s each on 16 vCPUs (AMD EPYC, AMD EPYC 9755).", "optB88-vdW single point on a slab in our DFT code, with a search for lower electronic states, 2 runs (155 to 210 atoms): 74 to 1,928 s each on 16 vCPUs (AMD EPYC, AMD EPYC 9755).", "RPBE single point on a slab in our DFT code, with a search for lower electronic states, 2 runs (155 to 210 atoms): 94 to 1,102 s each on 16 vCPUs (AMD EPYC, AMD EPYC 9755).", "rev-vdW-DF2 relaxation of a held top in our DFT code, with the learned potential PET-MAD choosing the steps (210 atoms): 2,512 s on 16 vCPUs (Intel Xeon).", "rev-vdW-DF2 force constants of an adsorbate by finite differences in our DFT code, 10 runs (210 atoms): 4,166 to 6,068 s each on 16 vCPUs (AMD EPYC 9755, Intel Xeon 6975P-C)."]}